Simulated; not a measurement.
{"series": "Permittivity and gap: perovskite PbTiO₃, as a (111) film under biaxial strain", "what_changes": "the strain", "about": "These values are gathered from the members' own records, and the series may have further members that aren't given here. A pair of members is compared in the methods that have both. The methods disagree on it if two put it in opposite orders, each by more than any stated margin, and it's otherwise too close to tell if one is within that margin. Signs are counted likewise. A percentage is null where the mean size is within the margin. Agreement between methods doesn't show that they're right.", "quantities": [{"quantity": "1000 over the static permittivity normal to the film", "methods_and_checks": ["DFT in VASP at 0 K, in small ordered cells, from structures that the learned potential PET-MAD proposed. Each functional has its own relaxations. A ferroelectric cell's permittivity is that of one frozen domain. So a dopant or strain that makes it more polar can lower it here, and yet raise it at room temperature, by bringing the Curie point nearer. No such permittivity has a check against measurements. Of the checks against measurements that bear on such cells, r²SCAN+rVV10 passed 2 and missed 3, as the members' records say."], "members": [{"member": "−2%", "note": "By formal charges, its ions' shifts give a polarisation in µC/cm² of 44.2 in r²SCAN+rVV10, 44.6 in PBEsol and 40 in the LDA. Its own record lists a doubt.", "r²SCAN+rVV10": 13.6, "PBEsol": 10.6, "LDA": 20.2}, {"member": "0%", "note": "By formal charges, its ions' shifts give a polarisation in µC/cm² of 49.5 in r²SCAN+rVV10, 49.9 in PBEsol and 44.6 in the LDA. Its own record lists a doubt.", "r²SCAN+rVV10": 5.5, "PBEsol": 4.5, "LDA": 4.5}, {"member": "+2%", "note": "By formal charges, its ions' shifts give a polarisation in µC/cm² of 53.3 in r²SCAN+rVV10, 53.6 in PBEsol and 48.6 in the LDA. Its own record lists a doubt.", "r²SCAN+rVV10": 6.4, "PBEsol": 7.0, "LDA": 5.4}], "agreement": {"margin": 0.4, "all methods": {"on_each_member's_sign": {"agree": 3, "disagree": 0}, "on_each_pair's_order": {"agree": 3, "disagree": 0}}, "PBEsol against r²SCAN+rVV10": {"on_each_member's_sign": {"agree": 3, "disagree": 0}, "on_each_pair's_order": {"agree": 3, "disagree": 0}, "mean_difference": -1.13, "mean_absolute_difference_as_percent_of_the_mean_size": 18.0, "mean_absolute_difference_in_changes_between_members_as_percent_of_their_mean_size": 44.4}, "LDA against r²SCAN+rVV10": {"on_each_member's_sign": {"agree": 3, "disagree": 0}, "on_each_pair's_order": {"agree": 3, "disagree": 0}, "mean_difference": 1.53, "mean_absolute_difference_as_percent_of_the_mean_size": 33.7, "mean_absolute_difference_in_changes_between_members_as_percent_of_their_mean_size": 93.8}}}, {"quantity": "1000 over the mean static permittivity", "methods_and_checks": ["DFT in VASP at 0 K, in small ordered cells, from structures that the learned potential PET-MAD proposed. Each functional has its own relaxations. A ferroelectric cell's permittivity is that of one frozen domain. So a dopant or strain that makes it more polar can lower it here, and yet raise it at room temperature, by bringing the Curie point nearer. No such permittivity has a check against measurements. Of the checks against measurements that bear on such cells, r²SCAN+rVV10 passed 2 and missed 3, as the members' records say."], "members": [{"member": "−2%", "note": "By formal charges, its ions' shifts give a polarisation in µC/cm² of 44.2 in r²SCAN+rVV10, 44.6 in PBEsol and 40 in the LDA. Its own record lists a doubt.", "r²SCAN+rVV10": 5.6, "PBEsol": 5.4, "LDA": 5.5}, {"member": "0%", "note": "By formal charges, its ions' shifts give a polarisation in µC/cm² of 49.5 in r²SCAN+rVV10, 49.9 in PBEsol and 44.6 in the LDA. Its own record lists a doubt.", "r²SCAN+rVV10": 4.1, "PBEsol": 3.5, "LDA": 3.1}, {"member": "+2%", "note": "By formal charges, its ions' shifts give a polarisation in µC/cm² of 53.3 in r²SCAN+rVV10, 53.6 in PBEsol and 48.6 in the LDA. Its own record lists a doubt.", "r²SCAN+rVV10": 5.3, "PBEsol": 6.4, "LDA": 4.8}], "agreement": {"margin": 0.3, "all methods": {"on_each_member's_sign": {"agree": 3, "disagree": 0}, "on_each_pair's_order": {"agree": 2, "disagree": 1}}, "PBEsol against r²SCAN+rVV10": {"on_each_member's_sign": {"agree": 3, "disagree": 0}, "on_each_pair's_order": {"agree": 2, "disagree": 0, "too_close_to_tell": 1}, "mean_difference": 0.1, "mean_absolute_difference_as_percent_of_the_mean_size": 12.7, "mean_absolute_difference_in_changes_between_members_as_percent_of_their_mean_size": 113.3}, "LDA against r²SCAN+rVV10": {"on_each_member's_sign": {"agree": 3, "disagree": 0}, "on_each_pair's_order": {"agree": 2, "disagree": 0, "too_close_to_tell": 1}, "mean_difference": -0.533, "mean_absolute_difference_as_percent_of_the_mean_size": 10.7, "mean_absolute_difference_in_changes_between_members_as_percent_of_their_mean_size": 60.0}}}, {"quantity": "the permittivity between fields of ±1 MV/cm normal to the film", "methods_and_checks": ["DFT in VASP at 0 K, in small ordered cells, from structures that the learned potential PET-MAD proposed. Each functional has its own relaxations. Of the checks against measurements that bear on such cells, r²SCAN+rVV10 passed none and missed 1, as the members' records say."], "members": [{"member": "−2%", "note": "Its own record lists a doubt.", "r²SCAN+rVV10": 83.2, "PBEsol": 108.0, "LDA": 50.6}, {"member": "0%", "note": "Its own record lists a doubt.", "r²SCAN+rVV10": 187.0, "PBEsol": 208.0, "LDA": 280.0}, {"member": "+2%", "note": "Its own record lists a doubt.", "r²SCAN+rVV10": 162.0, "PBEsol": 143.0, "LDA": 194.0}], "agreement": {"margin": 5.6, "all methods": {"on_each_member's_sign": {"agree": 3, "disagree": 0}, "on_each_pair's_order": {"agree": 3, "disagree": 0}}, "PBEsol against r²SCAN+rVV10": {"on_each_member's_sign": {"agree": 3, "disagree": 0}, "on_each_pair's_order": {"agree": 3, "disagree": 0}, "mean_difference": 8.93, "mean_absolute_difference_as_percent_of_the_mean_size": 15.0, "mean_absolute_difference_in_changes_between_members_as_percent_of_their_mean_size": 42.2}, "LDA against r²SCAN+rVV10": {"on_each_member's_sign": {"agree": 3, "disagree": 0}, "on_each_pair's_order": {"agree": 3, "disagree": 0}, "mean_difference": 30.8, "mean_absolute_difference_as_percent_of_the_mean_size": 36.5, "mean_absolute_difference_in_changes_between_members_as_percent_of_their_mean_size": 121.0}}}, {"quantity": "the gap, in eV", "methods_and_checks": ["DFT in VASP at 0 K, in small ordered cells, from structures that the learned potential PET-MAD proposed. Each functional has its own relaxations, but for the hybrids and any G₀W₀, which are on the r²SCAN+rVV10 structures. Of the checks against measurements that bear on such cells, HSE06 passed 1 and missed none, as the members' records say."], "members": [{"member": "−2%", "note": "Its own record lists a doubt.", "r²SCAN+rVV10": 2.19, "PBEsol": 1.88, "LDA": 1.83, "HSE06": 3.06, "dielectric-dependent hybrid": 2.88}, {"member": "0%", "note": "Its own record lists a doubt.", "r²SCAN+rVV10": 2.02, "PBEsol": 1.64, "LDA": 1.56, "HSE06": 2.91, "dielectric-dependent hybrid": 2.74}, {"member": "+2%", "note": "Its own record lists a doubt.", "r²SCAN+rVV10": 2.16, "PBEsol": 1.86, "LDA": 1.75, "HSE06": 3.01, "dielectric-dependent hybrid": 2.89}], "agreement": {"margin": 0.02, "all methods": {"on_each_member's_sign": {"agree": 3, "disagree": 0}, "on_each_pair's_order": {"agree": 2, "disagree": 0, "too_close_to_tell": 1}}, "PBEsol against r²SCAN+rVV10": {"on_each_member's_sign": {"agree": 3, "disagree": 0}, "on_each_pair's_order": {"agree": 2, "disagree": 0, "too_close_to_tell": 1}, "mean_difference": -0.33, "mean_absolute_difference_as_percent_of_the_mean_size": 15.5, "mean_absolute_difference_in_changes_between_members_as_percent_of_their_mean_size": 47.1}, "LDA against r²SCAN+rVV10": {"on_each_member's_sign": {"agree": 3, "disagree": 0}, "on_each_pair's_order": {"agree": 3, "disagree": 0}, "mean_difference": -0.41, "mean_absolute_difference_as_percent_of_the_mean_size": 19.3, "mean_absolute_difference_in_changes_between_members_as_percent_of_their_mean_size": 58.8}, "HSE06 against r²SCAN+rVV10": {"on_each_member's_sign": {"agree": 3, "disagree": 0}, "on_each_pair's_order": {"agree": 3, "disagree": 0}, "mean_difference": 0.87, "mean_absolute_difference_as_percent_of_the_mean_size": 41.0, "mean_absolute_difference_in_changes_between_members_as_percent_of_their_mean_size": 23.5}, "dielectric-dependent hybrid against r²SCAN+rVV10": {"on_each_member's_sign": {"agree": 3, "disagree": 0}, "on_each_pair's_order": {"agree": 2, "disagree": 0, "too_close_to_tell": 1}, "mean_difference": 0.713, "mean_absolute_difference_as_percent_of_the_mean_size": 33.6, "mean_absolute_difference_in_changes_between_members_as_percent_of_their_mean_size": 23.5}}}]}